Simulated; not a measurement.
{"formula": "Ni31Si12", "space_group": "P321", "property": "relaxed structure and ground state", "method": {"name": "vdW-DF3-opt2", "program": "VASP 6.6.1", "in_general": "The crystal is relaxed with density functional theory in VASP, a plane-wave PAW code, using vdW-DF3-opt2, a nonlocal van der Waals functional, with spin. DFT starts from a learned potential's guess (PET-MAD or PET-OMat) where that lies near the starting structure, and from the starting structure too where the guess goes far. A few collinear magnetic orders are tried wherever a moment survives, and the relaxation keeps the starting symmetry unless such an order lowers it. All this is at 0 K, for perfectly ordered crystals, without zero-point energy, spin–orbit coupling or a Hubbard U. VASP gives the energies, forces and stresses, and our own optimiser moves the atoms and the cell, with the stress corrected for the finite cutoff."}, "structure": {"cell": {"a": 6.638, "c": 12.221}, "sites": [["Ni", "1a", 0, 0, 0], ["Ni", "2c", 0, 0, 0.4029], ["Ni", "2d", "1/3", "2/3", 0.067], ["Ni", "2d", "1/3", "2/3", 0.5723], ["Ni", "6g", 0.0343, 0.3578, 0.195], ["Ni", "6g", 0.0376, 0.7026, 0.6975], ["Ni", "6g", 0.0611, 0.6924, 0.9035], ["Ni", "6g", 0.0775, 0.4105, 0.4044], ["Si", "2c", 0, 0, 0.2072], ["Si", "2d", "1/3", "2/3", 0.2742], ["Si", "2d", "1/3", "2/3", 0.7756], ["Si", "3e", 0.3513, 0, 0], ["Si", "3f", 0.6812, 0, 0.5]], "relaxed_in": "vdW-DF3-opt2", "starting_structure": "a measured one from the Crystallography Open Database", "before_relaxation": {"space_group": "P321", "cell": {"a": 6.671, "c": 12.288}, "sites": [["Ni", "1a", 0, 0, 0], ["Ni", "2c", 0, 0, 0.4049], ["Ni", "2d", "1/3", "2/3", 0.0667], ["Ni", "2d", "1/3", "2/3", 0.5717], ["Ni", "6g", 0.034, 0.358, 0.1935], ["Ni", "6g", 0.038, 0.702, 0.6983], ["Ni", "6g", 0.064, 0.691, 0.9046], ["Ni", "6g", 0.079, 0.413, 0.4036], ["Si", "2c", 0, 0, 0.213], ["Si", "2d", "1/3", "2/3", 0.274], ["Si", "2d", "1/3", "2/3", 0.775], ["Si", "3e", 0.349, 0, 0], ["Si", "3f", 0.682, 0, 0.5]]}}, "values": {"volume_Å3_per_atom": 10.84, "density_g_per_cm3": 7.68, "formation_energy_eV_per_atom": -0.486, "band_gap_eV": 0.0, "magnetic_order": "none"}, "measured": ["Measured at an unlisted temperature: a = 6.671 Å and c = 12.288 Å (Frank and Schubert, Acta Crystallographica B 27, 916, 1971; COD 2106046). The relaxed volume is 1.5% smaller. In the measured cell, the relaxed fractional coordinates put every atom within 0.08 Å of its measured place."], "notes_on_the_results": {"notes": ["Relaxed Ni₃₁Si₁₂: space group P321, 43 atoms in the primitive cell, 10.84 Å³ per atom, 7.68 g/cm³", "Neighbours: Ni1 has 5 Si (3 at 2.33 and 2 at 2.53 Å) and 6 Ni at 2.56 Å. Ni2 has 7 Ni (1 at 2.37, 3 at 2.44 and 3 at 2.51 Å) and 4 Si (1 at 2.39 and 3 at 2.43 Å). Ni3 has 4 Si (3 at 2.31 and 1 at 2.53 Å) and 9 Ni (3 at 2.53, 3 at 2.55 and 3 at 2.76 Å). Ni4 has 4 Si (3 at 2.43 and 1 at 2.48 Å) and 9 Ni (3 at 2.53, 3 at 2.59 and 3 at 2.66 Å). Ni5 has 4 Si (1 at 2.24, 1 at 2.27 and 2 at 2.39 Å) and 8 Ni at 2.45 to 2.69 Å [anticuboctahedron]. Ni6 has 4 Si at 2.30 to 2.48 Å and 9 Ni at 2.44 to 2.78 Å. Ni7 has 5 Si at 2.31 to 2.86 Å and 8 Ni at 2.45 to 2.76 Å. Ni8 has 3 Si (1 at 2.30, 1 at 2.33 and 1 at 2.41 Å) and 8 Ni at 2.50 to 2.78 Å. Si1 has 11 Ni at 2.27 to 2.64 Å. Si2 has 10 Ni at 2.24 to 2.53 Å. Si3 and Si5 have 10 Ni at 2.30 to 2.48 Å. Si4 has 11 Ni (9 at 2.31 to 2.40 and 2 at 2.86 Å). The shortest Si–Si distance is 3.44 Å.", "Formation energy: −0.486 eV per atom, from ferromagnetic fcc Ni (space group Fm-3m) and Si (space group Fd-3m).", "Magnetism: no moments. No lower state came from starting with parallel spins.", "Band gap (vdW-DF3-opt2): none, so it is a metal. The density of states at the Fermi level, averaged over about 0.1 eV, is 0.60 per eV per atom."]}, "run_times": {"this_calculation": ["The learned potential PET-OMat, first guess at the structure, which DFT may not use (43 atoms): 7 s on 4 vCPUs (AMD EPYC).", "VASP, vdW-DF3-opt2 single point, 4 runs (43 atoms): from 7.2 min (75 k-points, light settings) to 20 min (144 k-points) on 32 vCPUs (AMD EPYC), summing to 50 min.", "The learned potential PET-OMat, finite-difference Hessian to precondition DFT's relaxation (43 atoms): 12 s on 4 vCPUs (AMD EPYC).", "VASP, vdW-DF3-opt2 relaxation (43 atoms, 75 k-points, 7 steps): 72 min on 32 vCPUs (Intel Xeon).", "VASP, vdW-DF3-opt2 single point with band energies (43 atoms, 144 k-points, bands at 38 k-points): 40 min on 32 vCPUs (AMD EPYC).", "Together these used 86 vCPU-hours."]}}